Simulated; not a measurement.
{"formula": "SmZrF7", "space_group": "P2_1/c", "property": "lattice thermal conductivity", "of": {"temperature_K": 600}, "method": {"name": "the phonons' Boltzmann equation with three-phonon, four-phonon and isotope scattering, and wave-like tunnelling between branches, on forces from r²SCAN", "program": "Our DFT code, phono3py 4.13 and FourPhonon 1.3, with our own scripts for the force constants", "known_error": "In our tests near 300 K, some in PBEsol, crystals that were too anharmonic for this method or had imaginary modes came out at 0.3 to 4 times the measured value."}, "notes": ["The crystal is taken as perfectly ordered, and any mixing of its elements on one kind of site, as in a solid solution, would usually lower the conductivity, and greatly if their masses differ widely.", "An element's sites are numbered in the order in which the structure lists them.", "Wavevectors q are in the reciprocal axes of the conventional cell.", "Our tests of these vibrations against measurement had no crystal with a partly filled 4f shell in the core.", "The remaining notes are on the crystal's structure and ground state.", "Sm is calculated as trivalent, with its 4f electrons held in the core, so their moment and levels are left out. Its PAW file is pslibrary's, regenerated with an added f projector that was set by agreement with VASP.", "Sm's empty 4f level may really lie below the conduction band, and narrow the gap.", "The gap in r²SCAN is usually too narrow, unless a real 4f level lies inside it."], "caution": "Some of these results are doubtful; see the notes after them.", "values": {"conductivity_W_per_m_K": null}, "structure": {"cell": {"a": 9.145, "b": 5.727, "c": 12.311, "beta": 117.97}, "sites": [["Sm", "4e", 0.1862, 0.2423, 0.2663], ["Zr", "4e", 0.2731, 0.7451, 0.0441], ["F", "4e", 0.0253, 0.7391, 0.9428], ["F", "4e", 0.0339, 0.587, 0.733], ["F", "4e", 0.2554, 0.5418, 0.172], ["F", "4e", 0.2689, 0.02, 0.1444], ["F", "4e", 0.28, 0.0474, 0.4541], ["F", "4e", 0.2861, 0.5414, 0.4194], ["F", "4e", 0.4785, 0.2318, 0.3612]], "relaxed_in": "r²SCAN", "starting_structure": "a calculated one from the Materials Project"}, "ground_state": {"method": "r²SCAN", "program": "our DFT code", "energy_above_hull_meV_per_atom": 21, "magnetic_order_without_4f_moments": "none"}, "notes_on_the_results": {"notes": ["The conductivity isn't settled, since at 600 K the calculated widths of its phonons are on average 10.4% of their frequencies, and we trust this perturbation theory only up to 8%. Without four-phonon scattering, whose calculated rates are unsure once they are so high, the mean width would be 6.8%. The fitted force constants give no imaginary phonon.", "The solution itself came to 1.18 W/(m K), as a mean over directions. That and the figures below may be far off, and count as no values. In our tests, crystals that were too anharmonic mostly came out at 0.4 to 0.9 times their measured conductivities, but CuI at 4 times. The force constants were fitted to the forces in 70 randomly displaced supercells, with Born charges found by perturbation theory in our DFT code with r²SCAN.", "By direction, the solution came to 1.11 W/(m K) along a, 1.16 along b and 1.23 along c, and its principal values are 1.11, 1.16 and 1.26. The lowest lies along a.", "The heat capacity is 2.51 MJ/(m³ K). In displacements as large as classical thermal motion's, the cubic forces are 27% of the harmonic ones. The strongest bonds set that figure, which says little of a loosely held atom. Over all the modes, most of which carry little heat, the phonons' widths are on average 10.4% of their frequencies, and would be 6.8% without four-phonon scattering. Four-phonon collisions make 21% of the scattering of those that carry the heat.", "Half of the heat is carried by phonons below 37 cm⁻¹, and nine tenths below 122, in a spectrum that reaches 630 and whose widest gap runs from 300 to 397. Half is carried by free paths of over 8.0 nm, in modes that hold 0.39% of the heat capacity. Half is carried by phonons that are faster than 2.7 km/s, and half by those that live longer than 3.1 ps. These medians follow whichever modes still carry the heat, so more scattering can raise them.", "By frequency, in steps of 25 cm⁻¹ from zero, the shares of the heat are 19, 53, 12, 4, 3, 2, 1, 1 and 1%, with 4% above 225. By branch, counted from the lowest at each wavevector, the first 6 carry 41, 28, 12, 1, 0 and 1%, and the other 102 together 17%.", "These are the 8 modes with the largest shares of the heat on this mesh of 135 wavevectors, each with its number of equivalent wavevectors, its frequency, speed and lifetime, and their joint share: branch 1 at q = (1/5, 1/9, −1/3), ×4, 23 cm⁻¹, 3.5 km/s, 7.6 ps, 6.5%; branch 1 at q = (0, 1/9, 1/3), ×4, 25 cm⁻¹, 2.9 km/s, 6.5 ps, 3.9%; branch 2 at q = (1/5, 1/9, 0), ×4, 32 cm⁻¹, 3.8 km/s, 4.3 ps, 3.9%; branch 1 at q = (1/5, 1/9, 0), ×4, 27 cm⁻¹, 3.4 km/s, 4.9 ps, 3.4%; branch 1 at q = (1/5, 0, −1/3), ×2, 23 cm⁻¹, 3.1 km/s, 7.5 ps, 3.3%; branch 2 at q = (0, 1/9, 1/3), ×4, 38 cm⁻¹, 3.9 km/s, 3.2 ps, 3.3%; branch 1 at q = (0, 1/9, 0), ×2, 15 cm⁻¹, 2.4 km/s, 21 ps, 3.2%; branch 2 at q = (1/5, 1/9, −1/3), ×4, 27 cm⁻¹, 2.7 km/s, 5.7 ps, 2.9%. The modes nearest Γ also stand for the longer waves that the mesh misses, so their shares, and those of the lowest frequencies, depend on the mesh. The four-phonon rates are sampled at random, so the lifetime and share of a mode that is scattered mostly that way can be far off.", "It would be 14% higher without four-phonon scattering, the same with one isotope of each element, and the same by relaxation times, which treat every collision as resisting the flow. Tunnelling between modes gives 55% of it, or 0.65 W/(m K), which is left out of the shares of the heat above. Our own correction for the longest sound waves, which phono3py's mesh samples poorly, gives 9% of the conductivity. In grains of 100 nm, whose walls scatter every phonon, it is 1.11 W/(m K), or 94% as much. That includes 0.65 W/(m K) of tunnelling, which was calculated again with the walls' scattering added to the modes' widths. Of the heat in those grains, tunnelling aside, half is carried below 39 cm⁻¹ and nine tenths below 136, and the lowest three branches carry 78%. With tunnelling, the conductivity within such a grain is 1.04 W/(m K) along a, 1.09 along b and 1.16 along c. Tunnelling isn't calculated again for the mean values without four-phonon scattering and with one isotope of each element, but is held at 0.65 W/(m K).", "By the fitted force constants, the lowest optical mode at Γ is 53 cm⁻¹, with 75% of its kinetic energy on F (27% on F5 and 19% on F6) and 20% on Sm; and the lowest mode of the waves that double the cell, at q = (1/2, 0, 0), is 33 cm⁻¹, moving the atoms mostly along b, with 43% of its kinetic energy on Sm, 33% on F and 24% on Zr. Under 40 cm⁻¹ the fit can be off by tens of cm⁻¹, and can hide a weak instability. A mode can be low because its atoms are heavy, so these shares needn't show which atom is held most loosely.", "At 600 K its phonons are strongly damped. Heat then also shifts their frequencies, which is left out, and can change the value by a third or more. The 4f levels of Sm, which scatter phonons and hold heat in a real crystal, are left out.", "A separate calculation of its harmonic spectrum, by frozen waves, found no imaginary mode at its own wavevectors."]}, "run_times": {"this_property": ["Drawing of randomly displaced supercells: 3 s on 4 vCPUs (AMD EPYC).", "Our DFT code, r²SCAN single point, 74 runs: from 12 s (108 atoms, 2 k-points) to 2.1 min (180 atoms, 4 k-points) on 16 vCPUs, summing to 43 min.", "Our DFT code, r²SCAN DFPT permittivity and Born charges with their ground state (36 atoms, 24 k-points): 7.3 min on 16 vCPUs (Intel Xeon).", "phono3py and FourPhonon, phonon Boltzmann transport with three-phonon scattering and randomly sampled four-phonon processes, after a fit of force constants to given forces (36 atoms, 135 three-phonon q-points): 13 min on 16 vCPUs (AMD EPYC).", "Together these used 17 vCPU-hours."]}}